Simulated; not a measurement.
{"title": "Selective deposition: binding and first reactions of aniline on bare amorphous Al₂O₃", "notation": "A star marks what is bound to the surface.", "series": [{"series": "Selective deposition: aniline on each surface", "what_changes": "the surface"}, {"series": "Selective deposition: each inhibitor on bare amorphous Al₂O₃", "what_changes": "the inhibitor"}], "method": {"slab": "The slab was cut from a glass that the learned potential PET-MAD-S 1.6 quenched from the melt, and that r²SCAN+rVV10 relaxed to zero stress. Its lower part is held, and carries three split water molecules. That potential placed the water, and annealed the slab, and r²SCAN+rVV10 then chose among several forms. For this record DFT relaxed all but the 52 held atoms of the slab's 99 (Al₃₆H₆O₅₇), in a periodic cell of 10.36 by 10.70 Å at 90° (1.11 nm²) that is 30 Å high.", "dft": "Plane-wave PAW DFT, with a cutoff of 540 eV (around which the plane waves fade out), the Γ point alone, Gaussian smearing of 0.01 eV and a dipole correction. Each gas is one molecule in a box, at the same cutoff. Structures were converged on r²SCAN+rVV10's own forces, to 0.03 eV/Å unless a doubt says otherwise, by our optimiser, in which a learned potential only chooses the next point. Each energy is then a single point with a search for lower electronic states, magnetic ones included. The values in HSE06-D3(BJ), optB88-vdW, rev-vdW-DF2 and ωB97M-V are such single points on r²SCAN+rVV10's structures, and not those methods' own minima or saddles.", "search_for_poses": "Poses of the whole molecule were proposed by the learned potential PET-MAD-S 1.6.0 and another learned potential, from 240 starts and by brief heating. DFT relaxed 6 of the lowest. The bound state is the lowest that stayed whole, of those and of the reactions' own starts, and a lower one may exist.", "search_for_reactions": "The sorts of reaction were chosen by rule, from the molecule's groups and the face's sites. Each was searched with the potential PET-MAD (PET-MAD-S 1.6, learned from r²SCAN without spin), with D3(BJ) added, from many docked starts at a few sites of each kind and from the lowest poses, by climbing from half-made bonds and by driving them. A second search with a learned potential proposed further paths. DFT followed the likeliest paths of the likeliest sorts, going by their tops and by how firmly their products are held. A product is its own path's, and a lower one may lie at another site. A saddle has a negative curvature in DFT, and was followed down on both sides. No barrier was searched for between the gas, the bound state and a path's own start. A lower path, or another reaction altogether, may exist.", "warnings": "The optimiser's points go through the program's interface for dynamics, which can warn of a trajectory's energy whenever the search jumps to an unrelated structure. A real change of electronic state at a given structure shows against its single point, and is then listed as a doubt.", "states": "All of these are r²SCAN+rVV10's, unless a key names another method. An atom's number is its place in the cell, and a bonded neighbour is any atom within about 1.3 times the sum of the covalent radii, which at a saddle can be a mere contact. Energies count from the surface before the step, with any arriving gas far away. An imaginary wavenumber is from DFT's curvature along a direction that the optimiser's model gave, so its size is a lower limit. A slab's gap and edges are those of the whole thin slab at its k-points, surface states and underside included, so they aren't the material's own. Where a molecule has no bound empty level, its LUMO is a state of its box. The dipole is the whole cell's, and is positive where its positive end is on top. Lists of vibrations hold the other atoms still, and so can give a smaller imaginary one. Positions are those of the molecule and the atoms that hold it, with the vacuum along +z."}, "known_errors": ["This method's transition states missed our check against measurements: r²SCAN+rVV10 put 18 of 19, mostly of small molecules on silicon and metals, lower against the gas than experiments do, and was off by 0.38 eV on average (76% of their mean size, or 3.7 decades in a rate at 250 °C), and rev-vdW-DF2 by 0.30 eV (59%). A second check judged r²SCAN+rVV10's mean errors by pass marks that we fixed beforehand. Its measurements are mostly of small molecules, and its desorptions mostly of weakly bound ones, near 200 K. The 55 free-energy barriers to desorption from metals were 22% off, mostly too high, which passes, but is no better than guessing one value for all (rev-vdW-DF2 was 30% off, mostly too low, and misses). Without Au and Ag r²SCAN+rVV10's error is 32%, which would miss. The 31 on bare oxides and graphite were 18% off, which passes (rev-vdW-DF2 was 29% off, and misses). The 20 prefactors of desorption were 1.5 decades off, mostly too high, which only just passes, but is no better than guessing one value for all. The 16 free-energy barriers to a first reaction on metals were 26% off, mostly too low, which misses (rev-vdW-DF2 was 26% off, mostly too low, and misses). The 14 free-energy barriers to a layer's decomposition on metals were 51% off, mostly too high, which misses, and is no better than guessing one value for all (rev-vdW-DF2 was 50% off, and misses). The worst was four times too high, in a perfect layer that left its fragments no free site, and 3 more layers gave no value. The 10 chances that a precursor reacts at a collision were 4.2 decades off, too high in 8, which misses, and is no better than guessing one value for all (rev-vdW-DF2 was 4.0 decades off, too high in 8, and misses). About half of those references are our estimates from the dose that saturates a face, whereas the calculation is for its best site. The 12 chances that H₂ or CH₄ reacts at a collision with a metal were 1.6 decades off, too high in 12, which passes (rev-vdW-DF2 was 1.0 decades off, too high in 10, and passes). The 43 full layers' densities were 27% off, which misses. On metals the outcome was right for 42 of 43 molecules that react on heating, and 18 of 27 that leave whole, which misses. Another 5 of its slowest cases hadn't ended. No rate was checked for a precursor of Mo, Ru or Hf, on a native oxide, or for any precursor on a layer.", "In r²SCAN+rVV10, 39 bound states moved by 0.02 eV on average (1% of the binding), and by 0.2 eV at most. The tops of 34 fastest reactions moved by 0.11 eV (11% of the barrier): four were lower by 0.1 to 0.5 eV, and three were higher, the worst by 0.8 and 1.2 eV. Once a slower reaction's top fell by 0.5 eV, which made it the fastest. Both searches share their potentials and their rules for sites, so they can miss the same path.", "Outside the rates, energies are electronic ones, extrapolated to no smearing, with no zero-point, thermal or entropy terms and no spin–orbit coupling. They hold for this slab and coverage, and the slab's size wasn't varied for this case.", "The face is one ideal slab, without steps, defects or impurities other than any that its description names, and it carries one such molecule in each cell.", "These are calculated steps on ideal slabs, and no forecast of whether or where a film grows, even where the methods agree. A rule that we built on such steps called 22 of 50 published cases of selective deposition rightly (44%), where always saying “no selectivity” gets 25."], "doubts": ["This is one patch of 1.1 nm² of one glass, whose sites differ from each other and from other patches'."], "binding": {"value": {"quantity": "adsorption energy, which is negative where it binds. With its sign turned it's the barrier to desorption, if none lies in the way of adsorption", "eV": {"r²SCAN+rVV10": -1.79, "HSE06-D3(BJ)": -1.87, "optB88-vdW": -1.82, "rev-vdW-DF2": -1.62, "ωB97M-V": -1.88}, "agreement": "The slab's 5 methods with dispersion agree on the sign, and span 0.26 eV, or 15% of r²SCAN+rVV10's value."}, "relaxed_poses_above_the_lowest_in_r²SCAN+rVV10_eV": "0.00, 0.05, 0.16, 0.38, 0.42, 0.59. These are the relaxations' own energies, before any search for a lower magnetic state.", "held_by": "1 bond between its N and the face's Al", "shortest_distances_Å": {"its N to the face's Al": 2.03}, "its_most_stretched_bond": "N–C, by 4%", "states": {"the surface alone": {"bonded_neighbours_Å": {"Al88": "O71 1.67, O82 1.67, O61 1.76"}, "bader_charges_e": {"Al88": 2.54}, "gap_eV": {"r²SCAN+rVV10": 4.33, "HSE06-D3(BJ)": 5.39}, "band_edges_from_the_vacuum_eV": {"r²SCAN+rVV10": {"highest_filled": -7.2, "lowest_empty": -2.87}, "HSE06-D3(BJ)": {"highest_filled": -8.03, "lowest_empty": -2.64}}, "dipole_e_Å": -0.65}, "the free molecule": {"bonded_neighbours_Å": {"N100": "H107 1.01, H108 1.01, C101 1.39", "H108": "N100 1.01"}, "bader_charges_e": {"N100": -1.15, "H108": 0.39}, "homo_lumo_gap_eV": {"r²SCAN+rVV10": 4.29, "HSE06-D3(BJ)": 5.05}}, "the bound molecule": {"bonded_neighbours_Å": {"Al88": "O71 1.69, O82 1.70, O61 1.80, N100 2.03", "N100": "H107 1.02, H108 1.02, C101 1.45, Al88 2.03", "H108": "N100 1.02"}, "bader_charges_e": {"Al88": 2.56, "N100": -1.25, "H108": 0.42, "sum over the atoms from the gas": 0.03}, "gap_eV": {"r²SCAN+rVV10": 4.19, "HSE06-D3(BJ)": 5.16}, "dipole_e_Å": 0.12}}, "vibrations": {"method": "r²SCAN+rVV10, harmonic, with imaginary wavenumbers written as negative", "moving_atoms": "C6H7N", "zero_point_energy_less_the_reactants_eV": 0.09, "wavenumbers_per_cm": [3524, 3450, 3191, 3183, 3168, 3165, 3159, 1640, 1635, 1622, 1524, 1500, 1378, 1365, 1231, 1201, 1184, 1148, 1090, 1085, 1049, 1021, 1008, 978, 914, 838, 815, 769, 716, 643, 623, 550, 534, 417, 393, 346, 205, 100, 95, 75, 61, 31]}, "positions_Å": "O61 0.71 5.56 14.84; O71 -1.60 6.79 16.13; O82 1.11 8.17 15.43; Al88 0.07 6.89 15.86; N100 0.74 6.34 17.69; C101 2.18 6.33 17.86; C102 2.88 5.14 17.71; C103 4.27 5.15 17.75; C104 4.95 6.35 17.94; C105 4.24 7.54 18.09; C106 2.85 7.53 18.05; H107 0.30 6.98 18.35; H108 0.34 5.42 17.86; H109 2.35 4.22 17.52; H110 4.81 4.23 17.60; H111 6.03 6.36 17.95; H112 4.77 8.47 18.21; H113 2.30 8.46 18.12"}, "reactions": [{"sort": "scission of its N–H bond", "equation": "aniline → NHPh* + H*, by N–H scission", "reacting_bonds": {"where_the_path's_search_began": "with the molecule's H brought to an O atom bonded to two Al, and its N to an Al atom bonded to three O, across the bond between those", "bonds_to_form": ["H108–O71", "N100–Al88"], "bonds_to_break": ["N100–H108"], "bonds_free_to_break_or_stay": ["O71–Al88"]}, "outcome": "One saddle was found on the path.", "values": [{"quantity": "barrier, from the bound molecule to the highest saddle", "eV": {"r²SCAN+rVV10": 0.91, "HSE06-D3(BJ)": 0.95, "optB88-vdW": 0.99, "rev-vdW-DF2": 0.85, "ωB97M-V": 1.12}, "agreement": "The slab's 5 methods with dispersion span 0.27 eV, or 30% of r²SCAN+rVV10's value."}, {"quantity": "energy of the highest saddle, from the reactants apart", "eV": {"r²SCAN+rVV10": -0.89, "HSE06-D3(BJ)": -0.92, "optB88-vdW": -0.83, "rev-vdW-DF2": -0.77, "ωB97M-V": -0.76}, "agreement": "The slab's 5 methods with dispersion agree on the sign, and span 0.16 eV, or 18% of r²SCAN+rVV10's value."}, {"quantity": "reaction energy with all the products on the surface, from the reactants apart", "eV": {"r²SCAN+rVV10": -1.78, "HSE06-D3(BJ)": -1.88, "optB88-vdW": -1.73, "rev-vdW-DF2": -1.56, "ωB97M-V": -1.82}, "agreement": "The slab's 5 methods with dispersion agree on the sign, and span 0.32 eV, or 18% of r²SCAN+rVV10's value."}], "states": [{"state": "the path's start", "is": "a minimum", "energy_eV": -1.79, "lengths_Å": {"H108–O71": 2.93, "N100–Al88": 2.03, "N100–H108": 1.02, "O71–Al88": 1.7}, "bonded_neighbours_Å": {"O71": "Al88 1.70, Al89 1.76", "Al88": "O71 1.70, O82 1.70, O61 1.80, N100 2.03", "N100": "H108 1.02, H107 1.02, C101 1.45, Al88 2.03", "H108": "N100 1.02"}, "bader_charges_e": {"O71": -1.69, "Al88": 2.56, "N100": -1.25, "H108": 0.41, "sum over the atoms from the gas": 0.03}, "gap_eV": {"r²SCAN+rVV10": 4.19, "HSE06-D3(BJ)": 5.16}, "dipole_e_Å": 0.12}, {"state": "the saddle", "is": "a saddle", "energy_eV": -0.89, "lengths_Å": {"H108–O71": 1.25, "N100–Al88": 1.93, "N100–H108": 1.31, "O71–Al88": 1.78}, "angles_deg": {"N100–H108–O71": 139, "Al88–O71–H108": 74, "H108–N100–Al88": 67, "O71–Al88–N100": 81}, "imaginary_wavenumber_per_cm": 1211, "bonded_neighbours_Å": {"O71": "H108 1.25, Al88 1.78, Al89 1.81", "Al88": "O82 1.69, O71 1.78, O61 1.78, H108 1.86, N100 1.93", "N100": "H107 1.01, H108 1.31, C101 1.41, Al88 1.93", "H108": "O71 1.25, N100 1.31, Al88 1.86"}, "bader_charges_e": {"O71": -1.57, "Al88": 2.56, "N100": -1.43, "H108": 0.54, "sum over the atoms from the gas": -0.12}, "gap_eV": {"r²SCAN+rVV10": 3.14, "HSE06-D3(BJ)": 3.84}, "dipole_e_Å": -0.37}, {"state": "the path's end", "is": "a minimum", "energy_eV": -1.78, "lengths_Å": {"H108–O71": 0.96, "N100–Al88": 1.83, "N100–H108": 3.33, "O71–Al88": 1.82}, "bonded_neighbours_Å": {"O71": "H108 0.96, Al88 1.82, Al89 1.91", "Al88": "O82 1.72, O61 1.79, O71 1.82, N100 1.83", "N100": "H107 1.01, C101 1.39, Al88 1.83", "H108": "O71 0.96"}, "bader_charges_e": {"O71": -1.47, "Al88": 2.57, "N100": -1.49, "H108": 0.6, "sum over the atoms from the gas": -0.22}, "gap_eV": {"r²SCAN+rVV10": 2.79, "HSE06-D3(BJ)": 3.47}, "dipole_e_Å": -0.33}], "vibrations_at_its_top": {"method": "r²SCAN+rVV10, harmonic, with imaginary wavenumbers written as negative", "moving_atoms": "C6H7AlNO", "zero_point_energy_less_the_reactants_eV": -0.08, "wavenumbers_per_cm": [3526, 3186, 3171, 3163, 3146, 3145, 1803, 1642, 1625, 1528, 1500, 1453, 1375, 1370, 1271, 1212, 1202, 1180, 1103, 1052, 1018, 995, 973, 898, 877, 832, 797, 774, 716, 709, 671, 643, 625, 544, 506, 502, 437, 415, 343, 315, 275, 165, 138, 87, 29, 18, 16, -1208]}, "positions_Å": {"the saddle": "O61 11.07 5.56 14.84; O71 8.74 6.77 16.12; O82 11.48 8.17 15.41; Al88 10.50 6.88 15.89; Al89 7.69 5.70 15.11; N100 10.46 6.35 17.74; C101 10.77 7.21 18.82; C102 10.50 8.58 18.71; C103 10.79 9.43 19.76; C104 11.36 8.95 20.93; C105 11.64 7.59 21.04; C106 11.35 6.73 19.99; H107 10.69 5.39 17.95; H108 9.26 6.45 17.22; H109 10.06 8.97 17.80; H110 10.57 10.49 19.66; H111 11.59 9.62 21.75; H112 12.09 7.20 21.94; H113 11.57 5.67 20.08", "the path's end": "O61 11.05 5.55 14.83; O71 8.78 6.77 16.11; O82 11.28 8.21 15.08; Al88 10.59 6.89 15.94; Al89 7.65 5.65 15.05; N100 11.37 6.62 17.57; C101 12.70 6.97 17.78; C102 13.15 8.28 17.54; C103 14.49 8.61 17.67; C104 15.43 7.66 18.05; C105 14.99 6.36 18.33; C106 13.66 6.02 18.19; H107 11.17 5.73 17.99; H108 8.35 7.53 16.51; H109 12.42 9.05 17.31; H110 14.80 9.64 17.49; H111 16.47 7.93 18.17; H112 15.70 5.61 18.65; H113 13.34 5.00 18.38"}}], "rates": {"about": "Rates are by transition-state theory, from each named method's energies on r²SCAN+rVV10's structures, with a value for each temperature. The spread is the range of the methods' logarithms. rev-vdW-DF2 and optB88-vdW are close kin, so their agreement shows little. Gases are ideal, with their translation, rigid rotation, symmetry number and spin. Calculated vibrations are r²SCAN+rVV10's harmonic ones, of the whole molecule and of the surface's light atoms that it engages. A small imaginary one counts as real, and any under 50 cm⁻¹ is raised to that. Every site is taken to cover 0.2 nm², to match the calculated one, to ignore its neighbours and to trap each molecule that strikes it while it's empty. Desorption follows from that by detailed balance. “At once” marks a constant over kT/h, about 10¹³ s⁻¹, where this theory fails and no spread is given. A reaction's rate is how fast an unreacted site is converted for good, if that were its only reaction. A product can fall back until its by-product leaves, or until a further step uses it up, which is assumed to take a second. Only the time that a site spends unreacted is counted, so a rate can exceed that step's. The rate includes the wait for a molecule, so it can't exceed the collisions, and methods that all reach that limit may still differ on the barrier. Tunnelling, other conformers and a weakly bound molecule's free gliding are left out, so the spread isn't the whole error. These are single steps on an ideal face, and not rates of growth.", "celsius": [150, 250, 350, 450], "gas_pressure_Pa": 10, "log10_collisions_with_a_site_per_second": [4.4, 4.4, 4.3, 4.3], "the_whole_molecule": {"vibrations": "calculated", "entropy_of_adsorption_J_per_mol_K_at_250_C_and_1_bar": -189, "desorption": {"log10_prefactor_per_second_at_250_C": 18.0, "arrhenius_activation_energy_eV_at_250_C": {"r²SCAN+rVV10": 1.66, "rev-vdW-DF2": 1.49, "optB88-vdW": 1.68, "HSE06-D3(BJ)": 1.74, "ωB97M-V": 1.74}, "log10_rate_constant_per_second": {"r²SCAN+rVV10": [-1.8, 2.0, 4.6, 6.4], "rev-vdW-DF2": [0.3, 3.7, 6.0, 7.6], "optB88-vdW": [-2.1, 1.8, 4.4, 6.2], "HSE06-D3(BJ)": [-2.7, 1.3, 3.9, 5.9], "ωB97M-V": [-2.8, 1.2, 3.9, 5.8], "spread": [3.1, 2.5, 2.1, 1.8]}}, "log10_share_of_sites_taken_if_it_did_not_react": {"r²SCAN+rVV10": [0.0, 0.0, -0.4, -2.1], "rev-vdW-DF2": [0.0, -0.1, -1.6, -3.3], "optB88-vdW": [0.0, 0.0, -0.3, -1.9], "HSE06-D3(BJ)": [0.0, 0.0, -0.1, -1.6], "ωB97M-V": [0.0, 0.0, -0.1, -1.5], "spread": [0.0, 0.1, 1.5, 1.8]}}, "reactions": [{"equation": "aniline → NHPh* + H*, by N–H scission", "note": "By r²SCAN+rVV10 at 150 °C its product mostly falls back, so its rate rests on the assumed further step, and would be higher if that is quicker.", "vibrations": "calculated", "over_its_transition_state_from_the_bound_molecule": {"log10_prefactor_per_second_at_250_C": 13.2, "arrhenius_activation_energy_eV_at_250_C": {"r²SCAN+rVV10": 0.78, "rev-vdW-DF2": 0.72, "optB88-vdW": 0.86, "HSE06-D3(BJ)": 0.82, "ωB97M-V": 0.99}, "log10_rate_constant_per_second": {"r²SCAN+rVV10": [4.0, 5.8, 7.0, 7.8], "rev-vdW-DF2": [4.7, 6.3, 7.4, 8.2], "optB88-vdW": [3.1, 5.0, 6.3, 7.3], "HSE06-D3(BJ)": [3.4, 5.3, 6.6, 7.5], "ωB97M-V": [1.5, 3.7, 5.3, 6.4], "spread": [3.2, 2.6, 2.1, 1.8]}}, "log10_reverse_rate_constant_per_second": {"r²SCAN+rVV10": [3.2, 5.1, 6.3, 7.2], "rev-vdW-DF2": [4.5, 6.1, 7.2, 8.0], "optB88-vdW": [3.3, 5.1, 6.3, 7.2], "HSE06-D3(BJ)": [2.4, 4.4, 5.8, 6.8], "ωB97M-V": [1.3, 3.5, 5.0, 6.1], "spread": [3.2, 2.6, 2.2, 1.9]}, "log10_rate_of_first_reaching_its_product_per_site_per_second": {"r²SCAN+rVV10": [3.9, 4.4, 4.3, 4.3], "rev-vdW-DF2": [4.2, 4.4, 4.3, 4.2], "optB88-vdW": [3.0, 4.3, 4.3, 4.3], "HSE06-D3(BJ)": [3.4, 4.3, 4.3, 4.3], "ωB97M-V": [1.5, 3.7, 4.3, 4.2], "spread": [2.7, 0.7, 0.0, 0.1]}, "log10_rate_per_site_per_second": {"r²SCAN+rVV10": [0.8, 0.7, 0.2, -1.5], "rev-vdW-DF2": [0.2, 0.1, -1.4, -3.0], "optB88-vdW": [-0.2, -0.1, -0.3, -1.9], "HSE06-D3(BJ)": [1.0, 0.9, 0.7, -0.8], "ωB97M-V": [0.2, 0.3, 0.2, -1.2], "spread": [1.2, 1.0, 2.1, 2.2]}}]}, "run_times": ["placing of the adsorbate's starts, by geometry alone: 4 s on 4 vCPUs (AMD EPYC).", "relaxations with a learned potential, and not DFT, 2 runs (113 atoms): 1 to 56 s each on one shared H100.", "anneals by molecular dynamics, and relaxations with a learned potential, and not DFT, 2 runs (113 atoms): 61 to 64 s each on one shared H100.", "search for poses with the learned potential PET-MAD-S 1.6.0 and D3 (113 atoms): 2,088 s on 16 vCPUs (AMD EPYC).", "r²SCAN+rVV10 relaxation, with the learned potential PET-MAD choosing the steps, 9 runs (99 to 113 atoms): 40 to 220 s each on 16 vCPUs (AMD EPYC, Intel Xeon).", "r²SCAN+rVV10 single point, with a search for lower electronic states, 7 runs (99 to 113 atoms): 36 to 235 s each on 16 vCPUs (AMD EPYC, Intel Xeon).", "r²SCAN+rVV10 relaxation of a molecule in the DFT code, with the learned potential PET-MAD choosing the steps (14 atoms): 25 s on 8 vCPUs (AMD EPYC).", "r²SCAN+rVV10 single point of a molecule in the DFT code, with a search for lower electronic states (14 atoms): 39 s on 8 vCPUs (AMD EPYC).", "search for the step's paths with the learned potential PET-MAD and D3(BJ) (113 atoms): 5,800 s on 16 vCPUs (AMD EPYC).", "first guesses at the step's saddles with the learned potential PET-MAD and D3(BJ) (113 atoms): 393 s on 16 vCPUs (Intel Xeon).", "searches for saddles and their ends with a learned potential, and not DFT, 3 runs (113 atoms): 24 to 217 s each on one shared H100.", "turning groups about their bonds, with no energies: 3 s on 4 vCPUs (AMD EPYC).", "checks of the proposed structures with the learned potential PET-MAD and D3(BJ) (113 atoms): 352 s on 8 vCPUs (AMD EPYC).", "r²SCAN+rVV10 search for saddles and their ends in the DFT code, with the learned potential PET-MAD choosing the steps (113 atoms): 788 s on 32 vCPUs (AMD EPYC).", "rev-vdW-DF2 single point of a molecule in the DFT code, with a search for lower electronic states (14 atoms): 20 s on 8 vCPUs (AMD EPYC).", "optB88-vdW single point of a molecule in the DFT code, with a search for lower electronic states (14 atoms): 19 s on 8 vCPUs (AMD EPYC).", "HSE06-D3(BJ) single point of a molecule in the DFT code, with a search for lower electronic states (14 atoms): 25 s on 8 vCPUs (AMD EPYC).", "ωB97M-V single point of a molecule in the DFT code, with a search for lower electronic states (14 atoms): 59 s on 8 vCPUs (AMD EPYC).", "rev-vdW-DF2 single point, with a search for lower electronic states, 2 runs (99 to 113 atoms): 38 to 49 s each on 16 vCPUs (AMD EPYC, Intel Xeon).", "optB88-vdW single point, with a search for lower electronic states, 2 runs (99 to 113 atoms): 67 to 117 s each on 16 vCPUs (Intel Xeon).", "HSE06-D3(BJ) single point, with a search for lower electronic states, 2 runs (99 to 113 atoms): 131 to 278 s each on 16 vCPUs (AMD EPYC, Intel Xeon).", "ωB97M-V single point, with a search for lower electronic states, 2 runs (99 to 113 atoms): 343 to 350 s each on 16 vCPUs (AMD EPYC).", "rev-vdW-DF2 single points on 3 structures in the DFT code, with a search for lower electronic states (113 atoms): 142 s on 16 vCPUs (AMD EPYC).", "optB88-vdW single points on 3 structures in the DFT code, with a search for lower electronic states (113 atoms): 121 s on 16 vCPUs (AMD EPYC).", "HSE06-D3(BJ) single points on 3 structures in the DFT code, with a search for lower electronic states (113 atoms): 1,010 s on 16 vCPUs (Intel Xeon).", "ωB97M-V single points on 3 structures in the DFT code, with a search for lower electronic states (113 atoms): 3,592 s on 16 vCPUs (Intel Xeon).", "r²SCAN+rVV10 force constants by finite differences in the DFT code, 7 runs (99 to 113 atoms): 78 to 1,165 s each on 16 vCPUs (AMD EPYC, Intel Xeon).", "r²SCAN+rVV10 force constants by finite differences in the DFT code (14 atoms): 373 s on 8 vCPUs (AMD EPYC)."]}